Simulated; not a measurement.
{"formula": "Ti12AgIn3", "space_group": "P4/mmm", "property": "relaxed structure and formation energy", "method": {"name": "r²SCAN", "program": "dft", "known_error": "On alloys and other crystals with few anions or none in our tests, it missed measured formation enthalpies by 0.05 eV per atom and volumes by 1.5% on average. Its competing phases and elements may have used any of our builds. Put on one zero, their energies agreed within 0.13 meV per atom in nine of ten, but about one magnetic run in fifty ended in another state."}, "notes": ["A learned potential took the relaxation's first steps, and DFT finished it. No distortion of lower symmetry was looked for, except any that an order of spins or orbitals brings, so the crystal may be unstable against one.", "The hull is built from a list of measured and predicted phases of these elements, in the same method. Most of those were relaxed by a learned potential and then loosely by DFT, which in a few left the potential's cell as it was.", "In our tests the cohesive energies of 22 transition metals missed by 0.4 eV per atom on average, and a compound carries its elements' errors in proportion.", "The states at the Fermi level are averaged over about 0.1 eV.", "A label such as Ti1 counts that element's sites, in the structure's order.", "The formation energy is relative to ω-Ti (lower in r²SCAN than its usual form), fcc Ag and tetragonal In.", "Our list of phases has no other structure of this formula, so none was compared.", "r²SCAN can give a metal moments that are too large, or that the real one lacks, and can choose the wrong order."], "structure": {"cell": {"a": 4.217, "c": 16.512}, "sites": [["Ti", "1a", 0, 0, 0], ["Ti", "1b", 0, 0, 0.5], ["Ti", "2g", 0, 0, 0.245], ["Ti", "4i", 0, 0.5, 0.119], ["Ti", "4i", 0, 0.5, 0.3724], ["Ag", "1c", 0.5, 0.5, 0], ["In", "1d", 0.5, 0.5, 0.5], ["In", "2h", 0.5, 0.5, 0.246]], "relaxed_in": "r²SCAN", "before_relaxation": {"source": "a calculated one from the Alexandria database", "space_group": "P4/mmm", "cell": {"a": 4.144, "c": 16.557}, "sites": [["Ti", "1a", 0, 0, 0], ["Ti", "1b", 0, 0, 0.5], ["Ti", "2g", 0, 0, 0.2467], ["Ti", "4i", 0, 0.5, 0.1222], ["Ti", "4i", 0, 0.5, 0.3743], ["Ag", "1c", 0.5, 0.5, 0], ["In", "1d", 0.5, 0.5, 0.5], ["In", "2h", 0.5, 0.5, 0.2474]]}}, "values": {"formation_energy_eV_per_atom": -0.123, "energy_above_hull_meV_per_atom": 32, "cohesive_energy_eV_per_atom": 4.27, "band_gap_eV": 0.0, "states_at_fermi_level_per_eV_per_atom": 0.59, "unenhanced_sommerfeld_coefficient_mJ_per_K2_per_mol_of_atoms": 1.38, "density_g_per_cm3": 5.81, "volume_Å3_per_atom": 18.35, "magnetic_order": "ferromagnetic", "kind_of_order_is_decided_in_this_method": true, "net_moment_μB_per_formula_unit": 17.32, "dimensions_of_bonding": 3, "is_polar": false, "nearest_neighbours_Å": {"Ti–Ag": 2.88, "Ti–Ti": 2.88, "Ti–In": 2.97}, "neighbours": {"Ti1": "8 Ti at 2.88 Å and 4 Ag at 2.98 Å [cuboctahedron]", "Ti2, Ti3 and Ti5": "8 Ti at 2.96 to 2.98 Å and 4 In at 2.97 to 2.98 Å [cuboctahedron]", "Ti4": "8 Ti (2 at 2.88, 2 at 2.96 and 4 at 2.98 Å), 2 Ag at 2.88 Å and 2 In at 2.97 Å [cuboctahedron]", "Ag": "12 Ti (8 at 2.88 and 4 at 2.98 Å) [cuboctahedron]", "In1 and In2": "12 Ti at 2.97 to 2.98 Å [cuboctahedron]"}, "lowest_mixture_of_other_formulas": [{"formula": "Ti3In", "space_group": "I4/mmm", "share_of_atoms": 0.75, "formation_energy_eV_per_atom": -0.197, "structure_is_from": "the Materials Project"}, {"formula": "Ti2Ag", "space_group": "I4/mmm", "share_of_atoms": 0.188, "formation_energy_eV_per_atom": -0.043, "structure_is_from": "the Materials Project"}, {"formula": "Ti", "share_of_atoms": 0.062}], "energy_above_that_mixture_meV_per_atom": 32}, "run_times": {"relaxation_and_ground_state": ["The learned potential PET-MAD, first guess at the structure, which DFT may not use (16 atoms): 11 s on 4 vCPUs (AMD EPYC).", "r²SCAN single point, 2 runs (16 atoms): 20 s (196 k-points, light settings) and 24 s (32 k-points, spin-polarised) on 4 vCPUs (Intel Xeon).", "r²SCAN single point, 35 runs (spin-polarised): from 9 s (16 atoms, 196 k-points, light settings) to 3.1 min (32 atoms, 100 k-points, light settings) on 16 vCPUs, summing to 31 min.", "r²SCAN relaxation, 3 runs (16 atoms, 243 k-points, spin-polarised): from 25 s (5 steps) to 36 s (6 steps) on 16 vCPUs, summing to 90 s.", "r²SCAN single point, 4 runs (spin-polarised, light settings): from 91 s to 5.2 min (both of those: 16 atoms, 196 k-points) on 16 vCPUs (AMD EPYC), summing to 12 min.", "r²SCAN single point with band energies (16 atoms, 726 k-points, bands at 102 k-points, spin-polarised): 45 s on 16 vCPUs (AMD EPYC).", "Together these used 12 vCPU-hours."]}}